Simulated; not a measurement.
{"formula": "La10Ge3P3", "space_group": "P-62m", "property": "orbital make-up of the electronic states", "method": {"name": "r²SCAN, with Löwdin's projections of the states", "program": "our DFT code", "known_error": "In our tests on 61 crystals, our DFT code and VASP agreed within 0.05 eV on a centre and 1 point on a share nine times in ten, but another choice of orbitals often changes a share by 10 to 60% of itself, and typically moves a centre by 0.1 eV, or by 0.3 for an early metal's d and 0.7 for a metal's p."}, "notes": ["Our DFT code projects the states on free atoms' orbitals, made orthogonal by Löwdin's method, and our own script averages over energy, so counts and shares are approximate.", "A shell's centre is the mean energy of the middle 80% of its filled states, over all its element's atoms, and its marks are the means around their 10% and 90% points. Its count includes its share of the bonds, so a formally empty shell has one too.", "Energies are from the Fermi level, and states are counted down to −12 eV, or −17 for La 5d, Ge 4s, Ge 4p and P 3p. A shell may have gaps between its marks, so its centre is a mean and needn't be a level. Weight in a distant band can pull a mark far out, and the centre too.", "Densities of states are of both spins, and are converged to about 5%, except beside narrow peaks and in dips. Those at the Fermi level are averaged over about 0.1 eV, so beside a steep edge they take in its tail.", "The rest of the states lies in shells that aren't named, such as most elements' outer s, or in no orbital, as between the atoms. Most metals' empty p shells aren't projected on, so their neighbours' counts and shares take in part of that weight.", "The d shell of La is wide enough to take in part of the neighbours' states, so its weight in the filled states and at the Fermi level can be too high.", "The f shell of La is empty in the free atom, so its count is mixed in from other states, and its weight in the filled states and at the Fermi level depends much on the projection."], "caution": "The crystal's structure or ground state is in some doubt; see the notes after the results.", "values": {"filled_shells": {"La 5d": {"electrons_per_atom": 2.1, "centre_eV": -1.74, "lower_mark_eV": null, "upper_mark_eV": -0.2}, "La 4f": {"electrons_per_atom": 0.2, "centre_eV": -1.5, "lower_mark_eV": -4.1, "upper_mark_eV": -0.2}, "Ge 4s": {"electrons_per_atom": 1.4, "centre_eV": -7.89, "lower_mark_eV": -8.2, "upper_mark_eV": -7.2}, "Ge 4p": {"electrons_per_atom": 3.0, "centre_eV": -1.68, "lower_mark_eV": -2.9, "upper_mark_eV": -0.9}, "P 3p": {"electrons_per_atom": 3.7, "centre_eV": -2.8, "lower_mark_eV": -3.5, "upper_mark_eV": -1.6}}, "states_at_the_fermi_level_per_eV_per_atom": 0.98, "mean_states_per_eV_per_atom_in_ranges_from_the_fermi_level": {"−1.5 to 0 eV": 0.7, "−0.3 to 0 eV": 0.77, "0 to 0.3 eV": 1.04, "0 to 1.5 eV": 1.05}, "shares_at_the_fermi_level_percent": {"La 5d": 79, "La 4f": 7, "Ge 4p": 5, "P 3p": 2, "the rest": 7}, "states_at_the_fermi_level_per_eV_per_atom_of_its_element": {"La 5d": 1.23, "La 4f": 0.11, "Ge 4s": 0.015, "Ge 4p": 0.26, "P 3p": 0.091}}, "structure": {"cell": {"a": 8.965, "c": 6.634}, "sites": [["La", "3f", 0.2574, 0, 0], ["La", "3g", 0.7496, 0, 0.5], ["La", "4h", "1/3", "2/3", 0.2669], ["Ge", "3f", 0.6151, 0, 0], ["P", "3g", 0.3791, 0, 0.5]], "relaxed_in": "r²SCAN", "starting_structure": "a calculated one from the Alexandria database"}, "ground_state": {"method": "r²SCAN", "program": "our DFT code", "energy_above_hull_meV_per_atom": 99, "magnetic_order": "none", "kind_of_order_is_decided_in_this_method": false}, "notes_on_the_results": {"notes": ["Part of La 5d lies far down, among the s bands, which pull its lower mark down to −6.0 eV, so that isn't given as a value.", "Within 1.5 eV of the Fermi level the density of states, per eV and atom and averaged over about 0.1 eV, is highest (1.57) at +1.05 eV. Within 1.5 eV of the Fermi level it is lowest (0.11) at −0.85 eV.", "The remaining notes are on the crystal's structure and ground state.", "The magnetic order is undecided, since the lowest states are too close to rank with confidence."]}, "run_times": {"this_property": ["Our DFT code, r²SCAN single point with density of states (16 atoms, 150 k-points, 810-point k-mesh for the density of states): 3.1 min on 16 vCPUs (Intel Xeon)."]}}